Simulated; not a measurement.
{"material": "rutile TiO₂ with 1 Al for Ti and 1 Ta for Ti in 8 formula units, in the lowest arrangement found, as a (110) film at 0% biaxial strain", "wanted": "its permittivity, soft modes and gap, as a capacitor's dielectric", "series": ["rutile TiO₂ with 1 Al for Ti and 1 M for Ti in 8 formula units, in the lowest arrangement found, as a (110) film at 0% biaxial strain: M changes", "rutile TiO₂ with 1 Al for Ti in 8 formula units, made neutral, in the lowest arrangement found, as a (110) film at 0% biaxial strain: what makes it neutral changes", "rutile TiO₂ with 1 Al for Ti and 1 Ta for Ti in 8 formula units, in the lowest arrangement found, as a (110) film under biaxial strain: the strain changes", "rutile TiO₂ with 1 Al for Ti and 1 Ta for Ti in 8 formula units, in the lowest arrangement found, as a (hkl) film at 0% biaxial strain: the film's plane changes"], "method": "Plane-wave PAW DFT in VASP 6.6.1 (a patched build, r10), at 0 K and without spin, in a neutral periodic cell, Ti₆AlTaO₁₆. It has a cutoff of 600 eV, mostly the GW potentials, a correction for Pulay stress, and 16 k-points, moved a quarter of a step off Γ. The learned potential PET-MAD relaxed all 4 distinct arrangements of the added and missing atoms, and the film keeps the stress-free cell's. It then searched for distortions from 33 shaken starts, and PBEsol relaxed its lowest minimum. As the cell repeats, its added Al and Ta atoms form endless rows of sites under 4.7 Å apart. Each functional relaxed the atoms and the lattice itself, and went on downhill wherever a vibration at Γ was unstable, alone or with a strain, whose stiffness was taken from the learned potential. So only distortions with this cell's period were tried. The film is a bulk cell with no surfaces, which can stretch and shear out of its plane. Its strain is counted from the stress-free cell's lattice in the same functional, with the shear that its dopants' order gives it, and is positive in tension. Force constants are by central differences: along all 69 directions in PBEsol, and along the soft and polar ones (11 in r²SCAN+rVV10 and 13 in the LDA) in the others, with PBEsol's between the rest. Optical permittivities and Born charges are by perturbation theory, which VASP doesn't have for meta-GGAs. So each permittivity that is labelled r²SCAN+rVV10 has that functional's structure and forces, but PBEsol's optical part and Born charges on that structure. For fields of 1 MV/cm, the atoms are relaxed at fixed strain under the field's forces on their zero-field Born charges, with the symmetry that the field leaves. Gaps are on a finer mesh through Γ. A hybrid's is for the r²SCAN+rVV10 structure, as PBEsol's gap there plus the hybrid's change from it on a coarse mesh. The dielectric-dependent hybrid is PBE0 with its share of exact exchange set to 1 over PBEsol's mean optical permittivity there.", "definitions": "Permittivities are relative and at fixed strain, for one domain with classical ions at 0 K, and have no part from moving walls, hopping defects or carriers. a, b and c are the conventional axes of the ideal rutile structure, as this cell deforms them. Where it shears them, values along a, b and c are along the three perpendicular directions that lie nearest to them. A mean is a third of the trace. A numerical range is for every force constant being 0.1 eV/Å² stiffer or softer, and a permittivity is given as over a value where a direction that carries a dipole is too flat to resolve. The permittivity between two fields is the change in electric displacement over the change in field, each applied to the relaxed cell. An axis's soft mode is the lowest transverse vibration that gives at least a tenth of the ions' permittivity along it, or else the one that gives most. Where several give about a tenth, a slight change in the forces can change which that is. Even with no strain, a film's plane can split equal vibrations, and so their share. A negative frequency is an imaginary one. A polar distortion is one that allows a polarisation which the ions on their ideal sites wouldn't, and may be only a dopant's off-centring. Shifts are from the nearest ideal sites, less the anions' mean shift. Their polarisation has no part from the electrons, and includes that of the atoms that move around a dopant or vacancy, which isn't ferroelectricity. Space groups hold within 0.012 Å, and coordinations are Hoppe's effective ones. A cell's framework is the bonds of the cations on Ti's sites, up to 1.3 times each one's mean length. The cell counts as its phase while it keeps most of the ideal framework's bonds, gains few others, and keeps roughly its shape, so it may be tilted, distorted, or rebuilt around a dopant.", "known_errors": ["Against measurements, where the first method is judged by marks that were set beforehand. In these checks alone, a cell with any polar distortion counts as having a 1/ε of 0, since none of the measured crystals is ferroelectric.", "1/ε of rutile, anatase, SnO₂ and GeO₂ at room temperature, in r²SCAN+rVV10, PBEsol and the LDA: 7 values are off by a mean 27%, 31% and 21%, or with signs −23%, −31% and −19% (mark 20%). That misses.", "1/ε of rutile, titanates and BaZrO₃ under 50 K, in r²SCAN+rVV10, PBEsol and the LDA: 6 values are off by a mean 32%, 49% and 31%, or with signs −27%, −49% and −2.7% (mark 20%). That misses.", "1/ε between undoped oxides or their axes, in r²SCAN+rVV10, PBEsol and the LDA: 20 changes are off by 23%, 24% and 26% of their mean size (mark 50%); the sign is right in 20, 20 and 20 of 20 (mark 80%). That passes. Scored again afterwards, with each polar cell's own permittivity: 20 changes are off by 24%, 26% and 26% of their mean size; the sign is right in 20, 19 and 20 of 20.", "1/ε with doping or alloying, in rutile, perovskites and MgO, where Al in rutile has only a sign, in r²SCAN+rVV10, PBEsol and the LDA: 7 changes are off by 132%, 122% and 136% of their mean size (mark 50%); the sign is right in 8, 5 and 7 of 10 (mark 80%). That misses. Scored again afterwards, with each polar cell's own permittivity: 7 changes are off by 62%, 72% and 63% of their mean size; the sign is right in 8, 6 and 7 of 10.", "Anatase's soft mode under strain, with no measurement on strained rutile, in r²SCAN+rVV10, PBEsol and the LDA: 3 changes are off by 113%, 121% and 62% of their mean size (mark 50%); the sign is right in 3, 3 and 3 of 3 (mark 100%). That misses.", "SrTiO₃'s permittivity between ±1 MV/cm at room temperature, from a fit that is probably extrapolated, and which of two directions in rutile a field lowers more, in r²SCAN+rVV10, PBEsol and the LDA: 1 value is off by 39%, 54% and 17%, or with signs 39%, 54% and 17% (mark 30%); the sign is right in 1, 1 and 1 of 1 (mark 100%). That misses.", "Undoped oxides' soft modes at room temperature, in r²SCAN+rVV10, PBEsol and the LDA: 11 values are off by a mean 17%, 27% and 15%, or with signs −14%, −27% and −9% (mark 15%). That misses.", "Lattice constants from rutile to RuO₂, IrO₂ and SnO₂, in r²SCAN+rVV10, PBEsol and the LDA: 6 changes are off by 10%, 17% and 16% of their mean size (mark 20%); the sign is right in 6, 6 and 6 of 6 (mark 100%). That passes.", "Undoped oxides' lattice constants at room temperature, in r²SCAN+rVV10, PBEsol and the LDA: 12 values are off by a mean 0.2%, 0.3% and 1.2%, or with signs −0.2%, −0.3% and −1.2% (mark 0.5%). That passes.", "Undoped oxides' optical permittivity, which for the first method is PBEsol's on its structure, in r²SCAN+rVV10, PBEsol and the LDA: 7 values are off by a mean 15%, 16% and 15%, or with signs 15%, 16% and 15% (mark 10%). That misses.", "Undoped oxides' gaps, mostly optical ones, in HSE06, the dielectric-dependent hybrid, r²SCAN+rVV10, PBEsol and the LDA: 18 values are off by a mean 8%, 6%, 29%, 42% and 40%, or with signs −2.6%, 3.0%, −29%, −42% and −40% (mark 10%); 11 changes are off by 38%, 20%, 38%, 48% and 43% of their mean size (mark 50%); the sign is right in 10, 11, 10, 9 and 10 of 11 (mark 80%). That passes.", "Undoped rutile TiO₂ is much too soft here. Its permittivity in r²SCAN+rVV10 is about 270 along a and 440 along c, against a measured 90 and 167 at room temperature, and 115 and 251 at 4 K (Samara and Peercy). So it probably turns polar too readily with strain or dopants. In PBEsol even the stress-free crystal distorts, by its vibration at (½, ½, ¼), which the real one doesn't.", "A ferroelectric cell's permittivity is that of one frozen domain. So a dopant or strain that makes it more polar can lower it here, and yet raise it at room temperature, by bringing the Curie point nearer. No such permittivity has a check against measurements.", "A finer k-mesh moved a soft mode's force constant by up to 0.1 eV/Å² in rutile, anatase and SrTiO₃, which is about 3% of a permittivity of 100, and 30% of one of 1,000. Equivalent axes can differ by as much. Four cases were repeated whole on finer meshes, which moved their gaps by under 1%.", "In the first 63 repeats in Quantum ESPRESSO, with other potentials, PBEsol's 1/ε differed by a median 3%. Soft crystals differed more: KTaO₃'s permittivity was about 330 here and 2,500 there, and BaO's 109 and 75.", "A doped cell is one arrangement, and not an average over them. So the arrangement, and the cell's shape, can decide the sign of a change, and of a trend with the share.", "The learned potential slightly favours polar forms. Of the first 135 cells that were searched again from another seed, two ended lower, by 1 and 4 meV per formula unit. "], "doubts": ["Some of these results are doubtful; see the notes after them."], "static_permittivity_normal_to_the_film": {"r²SCAN+rVV10": 143, "PBEsol": 144, "LDA": 142}, "static_permittivity_along_a_b_c": {"r²SCAN+rVV10": [114, 114, 91.4], "PBEsol": [124, 124, 108], "LDA": [112, 112, 92.6]}, "mean_static_permittivity": {"r²SCAN+rVV10": 107, "PBEsol": 119, "LDA": 105}, "principal_static_permittivities": {"r²SCAN+rVV10": [85.4, 88.9, 146], "PBEsol": [100, 105, 151], "LDA": [81.4, 92.0, 143]}, "optical_permittivity_along_a_b_c": {"PBEsol on the r²SCAN+rVV10 structure": [6.5, 6.5, 7.51], "PBEsol": [6.4, 6.4, 7.46], "LDA": [6.57, 6.57, 7.57]}, "normal to the film": {"static_permittivity's_numerical_range": {"r²SCAN+rVV10": [135, 153], "PBEsol": [133, 158], "LDA": [136, 150]}, "permittivity_between_fields_of_±1_MV_per_cm": {"r²SCAN+rVV10": 203, "PBEsol": 159, "LDA": 187}, "polarisation_gained_in_each_field_uC_per_cm2": {"r²SCAN+rVV10": [12.86, 22.84], "PBEsol": [14.78, 13.15], "LDA": [11.59, 21.26]}, "energy_stored_in_each_field_J_per_cm3": {"r²SCAN+rVV10": [6.47, 6.74], "PBEsol": [8.18, 6.57], "LDA": [5.57, 5.76]}}, "soft_mode_along_a_b_c_per_cm": {"r²SCAN+rVV10": [116, 116, 116], "PBEsol": [80, 80, 111], "LDA": [115, 115, 115]}, "its_share_of_the_ions'_permittivity": {"r²SCAN+rVV10": [0.2, 0.2, 0.12], "PBEsol": [0.13, 0.13, 0.17], "LDA": [0.31, 0.31, 0.1]}, "the_cell's_lowest_and_highest_optical_vibration_per_cm": {"PBEsol": [52, 837]}, "gap_eV": {"r²SCAN+rVV10": 2.35, "PBEsol": 1.99, "LDA": 1.94, "HSE06": 3.56, "dielectric-dependent hybrid": 3.33}, "dielectric-dependent_hybrid's_share_of_exact_exchange": 0.146, "space_group": {"r²SCAN+rVV10": "Cm, with a polar distortion", "PBEsol": "Cm, with a polar distortion", "LDA": "Cm, with a polar distortion"}, "a_b_c_A": {"r²SCAN+rVV10": [4.58, 4.58, 2.957], "PBEsol": [4.592, 4.592, 2.949], "LDA": [4.551, 4.551, 2.929]}, "angles_deg": {"r²SCAN+rVV10": [90.0, 90.0, 90.3], "PBEsol": [90.0, 90.0, 90.2], "LDA": [90.0, 90.0, 90.3]}, "volume_per_formula_unit_A3": {"r²SCAN+rVV10": 31.02, "PBEsol": 31.1, "LDA": 30.33}, "mean_polar_shift_of_Ti_along_a_b_c_A": {"r²SCAN+rVV10": [0.02, 0.02, -0.033], "PBEsol": [0.024, 0.024, -0.036], "LDA": [0.017, 0.017, -0.033]}, "polarisation_of_the_ions'_shifts_by_formal_charges_uC_per_cm2": {"r²SCAN+rVV10": 6.6, "PBEsol": 7.4, "LDA": 6.7}, "as_a_film": {"normal_along_a_b_c": [0.71, 0.71, 0.0], "mean_stress_in_the_plane_GPa": {"r²SCAN+rVV10": 0.0, "PBEsol": 0.0, "LDA": 0.0}, "energy_over_the_stress-free_cell_meV_per_formula_unit": {"r²SCAN+rVV10": 0.0, "PBEsol": 0.0, "LDA": 0.0}}, "what_explains_them_in_r²SCAN+rVV10": {"by_element": {"Ti": {"mean_bond_A": 1.95, "shortest_bond_A": 1.829, "coordination": 5.8, "largest_shift_A": 0.16, "mean_PBEsol_born_charge_along_a_b_c_e": [5.95, 5.95, 6.94]}, "Al": {"mean_bond_A": 1.919, "shortest_bond_A": 1.889, "coordination": 6.0, "largest_shift_A": 0.01, "mean_PBEsol_born_charge_along_a_b_c_e": [3.6, 3.6, 4.21]}, "Ta": {"mean_bond_A": 1.975, "shortest_bond_A": 1.954, "coordination": 6.0, "largest_shift_A": 0.04, "mean_PBEsol_born_charge_along_a_b_c_e": [7.09, 7.09, 8.6]}, "O": {"largest_shift_A": 0.06, "mean_PBEsol_born_charge_along_a_b_c_e": [-2.9, -2.9, -3.4]}}, "framework's_bonds": {"ideal": 48, "lost": 0, "new": 0}, "valence_edge": {"over_the_mean_potential_at_the_oxygen_cores_eV": 122.76, "elements'_shares": {"O": 0.98}}, "conduction_edge": {"over_the_mean_potential_at_the_oxygen_cores_eV": 125.12, "elements'_shares": {"Ti": 0.87, "O": 0.07, "Ta": 0.06}}}, "changes": {"from": "rutile TiO₂ with 1 Al for Ti and 1 Ta for Ti in 8 formula units, in the lowest arrangement found, stress-free", "1000 over the mean static permittivity": {"r²SCAN+rVV10": 0.0, "PBEsol": 0.0, "LDA": 0.0, "methods_agree_on_the_sign": "too close to tell"}, "the gap, in eV": {"r²SCAN+rVV10": 0.0, "PBEsol": 0.0, "LDA": 0.0, "HSE06": 0.0, "dielectric-dependent hybrid": 0.0, "methods_agree_on_the_sign": "too close to tell"}}, "r²SCAN+rVV10_structure": {"cell_A": [[4.568, 4.568, -0.001], [4.593, -4.593, 0.0], [-4.58, 0.013, -5.913]], "fractional_positions": {"Ti": "0.3650 0.8755 0.7510; 0.9014 0.3832 0.7663; 0.2563 0.2477 0.4955; 0.6262 0.1276 0.2552; 0.0005 0.0087 0.0175; 0.5092 0.4942 0.9884", "Al": "0.1240 0.6253 0.2506", "Ta": "0.7438 0.7504 0.5007", "O": "0.3736 0.1784 0.7479; 0.3736 0.5695 0.7479; 0.0515 0.7461 0.4922; 0.4366 0.7455 0.4910; 0.1227 0.3224 0.2495; 0.1227 0.9271 0.2495; 0.1987 0.5041 0.0082; 0.8748 0.0732 0.7510; 0.8748 0.6778 0.7510; 0.5528 0.2489 0.4979; 0.9443 0.2501 0.5003; 0.6232 0.4247 0.2455; 0.3007 0.9982 0.9964; 0.6910 0.9974 0.9947; 0.6232 0.8208 0.2455; 0.8092 0.5032 0.0064"}}, "notes_on_the_results": {"doubts": ["The dopants have one of several orientations to the film, the same at every strain. In the stress-free cell, PBEsol's permittivity is 145 normal to this plane, and 105 to 145 over the planes that are equivalent without dopants or distortions.", "In r²SCAN+rVV10 and the LDA a field of 1 MV/cm seems to switch the cell to another polarisation or form, which may even lie slightly lower, so the permittivity between the fields includes that jump, and may not be reversible.", "In r²SCAN+rVV10, PBEsol and the LDA the cell is polar, so its permittivity may be a frozen ferroelectric's, and far from that at room temperature."]}, "run_times": ["a search with the learned potential PET-MAD, 2 runs (24 atoms): 78 to 122 s each on 16 vCPUs (AMD EPYC, Intel Xeon).", "PBEsol relaxation in VASP, 6 runs (24 atoms): 224 to 356 s each on 16 vCPUs (AMD EPYC, Intel Xeon).", "PBEsol forces on displaced atoms in VASP, 16 runs (24 atoms): 503 to 1,168 s each on 16 vCPUs (AMD EPYC, Intel Xeon).", "r²SCAN+rVV10 relaxation in VASP, 2 runs (24 atoms): 968 to 976 s each on 16 vCPUs (Intel Xeon).", "PBEsol permittivity and Born charges by perturbation theory in VASP, 3 runs (24 atoms): 972 to 1,003 s each on 16 vCPUs (AMD EPYC, Intel Xeon).", "r²SCAN+rVV10 forces on displaced atoms in VASP, 9 runs (24 atoms): 535 to 919 s each on 16 vCPUs (AMD EPYC, Intel Xeon).", "r²SCAN+rVV10 relaxation under constant forces in VASP, 7 runs (24 atoms): 974 to 1,492 s each on 16 vCPUs (AMD EPYC, Intel Xeon).", "r²SCAN+rVV10 levels on a fine mesh in VASP (24 atoms): 532 s on 16 vCPUs (AMD EPYC).", "PBEsol relaxation under constant forces in VASP, 2 runs (24 atoms): 523 to 783 s each on 16 vCPUs (AMD EPYC).", "PBEsol levels on a fine mesh in VASP, 3 runs (24 atoms): 244 to 411 s each on 16 vCPUs (AMD EPYC).", "LDA relaxation in VASP, 2 runs (24 atoms): 485 to 559 s each on 16 vCPUs (AMD EPYC).", "LDA forces on displaced atoms in VASP, 6 runs (24 atoms): 232 to 530 s each on 16 vCPUs (AMD EPYC, Intel Xeon).", "LDA permittivity and Born charges by perturbation theory in VASP (24 atoms): 970 s on 16 vCPUs (AMD EPYC).", "LDA relaxation under constant forces in VASP, 2 runs (24 atoms): 390 to 1,179 s each on 16 vCPUs (AMD EPYC).", "LDA levels on a fine mesh in VASP (24 atoms): 299 s on 16 vCPUs (AMD EPYC).", "HSE06 single point in VASP, 2 runs (24 atoms): 856 to 1,526 s each on 32 vCPUs (AMD EPYC).", "dielectric-dependent hybrid single point in VASP (24 atoms): 976 s on 32 vCPUs (AMD EPYC)."]}